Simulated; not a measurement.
{"formula": "Ti2VAlC", "space_group": "P4/mmm", "property": "relaxed structure and formation energy", "method": {"name": "r²SCAN", "program": "dft", "known_error": "On magnetic metals in our tests, it missed measured formation enthalpies by 0.08 eV per atom and volumes by 2% on average. Its competing phases and elements may have used any of our builds. Put on one zero, their energies agreed within 0.13 meV per atom in nine of ten, but about one magnetic run in fifty ended in another state."}, "notes": ["A learned potential took the relaxation's first steps, and DFT finished it. No distortion of lower symmetry was looked for, except any that an order of spins or orbitals brings, so the crystal may be unstable against one.", "The hull is built from a list of measured and predicted phases of these elements, in the same method. Most of those were relaxed by a learned potential and then loosely by DFT, which in a few left the potential's cell as it was.", "In our tests the cohesive energies of 22 transition metals missed by 0.4 eV per atom on average, and a compound carries its elements' errors in proportion.", "The formation energy is relative to ω-Ti (lower in r²SCAN than its usual form), bcc V, fcc Al and graphite.", "Our list of phases has no other structure of this formula, so none was compared.", "r²SCAN can give a metal moments that are too large, or that the real one lacks, and can choose the wrong order."], "caution": "Some of these results are doubtful; see the notes after them.", "structure": {"cell": {"a": 4.186, "c": 3.972}, "sites": [["Ti", "2e", 0, 0.5, 0.5], ["V", "1a", 0, 0, 0], ["Al", "1c", 0.5, 0.5, 0], ["C", "1b", 0, 0, 0.5]], "relaxed_in": "r²SCAN", "before_relaxation": {"source": "a calculated one from the Alexandria database", "space_group": "P4/mmm", "cell": {"a": 4.21, "c": 3.937}, "sites": [["Ti", "2e", 0, 0.5, 0.5], ["V", "1a", 0, 0, 0], ["Al", "1c", 0.5, 0.5, 0], ["C", "1b", 0, 0, 0.5]]}}, "values": {"formation_energy_eV_per_atom": -0.592, "energy_above_hull_meV_per_atom": 60, "cohesive_energy_eV_per_atom": 5.64, "band_gap_eV": 0.0, "states_at_fermi_level_per_eV_per_atom": 0.26, "unenhanced_sommerfeld_coefficient_mJ_per_K2_per_mol_of_atoms": 0.61, "density_g_per_cm3": 4.43, "volume_Å3_per_atom": 13.92, "magnetic_order": "antiferromagnetic", "kind_of_order_is_decided_in_this_method": true, "net_moment_μB_per_formula_unit": 0.0, "dimensions_of_bonding": 3, "is_polar": false, "nearest_neighbours_Å": {"V–C": 1.99, "Ti–C": 2.09, "Ti–Al": 2.89}, "neighbours": {"Ti": "2 C at 2.09 Å (180° apart), 4 V at 2.89 Å, 4 Al at 2.89 Å and 4 Ti at 2.96 Å", "V": "2 C at 1.99 Å (180° apart), 8 Ti at 2.89 Å and 4 Al at 2.96 Å", "Al": "8 Ti at 2.89 Å and 4 V at 2.96 Å [cuboctahedron]", "C": "2 V at 1.99 Å and 4 Ti at 2.09 Å [CV₂Ti₄ octahedron]"}, "shortest_distances_of_other_pairs_Å": {"V–V": 3.97, "Al–Al": 3.97}, "lowest_mixture_of_other_formulas": [{"formula": "Ti2AlC", "space_group": "P6_3/mmc", "share_of_atoms": 0.4, "formation_energy_eV_per_atom": -0.792, "structure_is_from": "the Materials Project"}, {"formula": "V3Al", "space_group": "Fm-3m", "share_of_atoms": 0.267, "formation_energy_eV_per_atom": -0.278, "structure_is_from": "our own calculations"}, {"formula": "Ti3C2", "space_group": "Fddd", "share_of_atoms": 0.167, "formation_energy_eV_per_atom": -0.903, "structure_is_from": "Alexandria"}, {"formula": "Ti3AlC", "space_group": "Pm-3m", "share_of_atoms": 0.167, "formation_energy_eV_per_atom": -0.665, "structure_is_from": "the Materials Project"}], "energy_above_that_mixture_meV_per_atom": 60}, "notes_on_the_results": {"notes": ["The states at the Fermi level are averaged over about 0.1 eV. Its bands overlap so little that this average may be what gives it most of them, so they and the Sommerfeld coefficient are only rough.", "It has no gap, as the valence and conduction bands overlap, by at least 0.15 eV."]}, "run_times": {"relaxation_and_ground_state": ["The learned potential PET-OMat, first guess at the structure, which DFT may not use (5 atoms): 11 s on 4 vCPUs (AMD EPYC).", "r²SCAN single point, 9 runs: from 6 s (5 atoms, 432 k-points, light settings) to 52 s (10 atoms, 648 k-points, spin-polarised) on 4 vCPUs, summing to 2.7 min.", "r²SCAN relaxation (5 atoms, 588 k-points, spin-polarised, 5 steps): 14 s on 4 vCPUs (AMD EPYC).", "r²SCAN relaxation, 3 runs (spin-polarised): from 11 s (5 atoms, 1,296 k-points, 4 steps) to 14 s (10 atoms, 294 k-points, 5 steps) on 16 vCPUs (AMD EPYC), summing to 36 s.", "r²SCAN single point (10 atoms, 216 k-points, spin-polarised, light settings): 44 s on 4 vCPUs (Intel Xeon).", "r²SCAN single point with band energies, 4 runs (10 atoms, 648 k-points, spin-polarised): from 10 s (bands at 37 k-points) to 17 s (bands at 470 k-points) on 16 vCPUs (AMD EPYC), summing to 54 s.", "Together these used 40 vCPU-minutes."]}}